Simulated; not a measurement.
{"formula": "Rb2TiCl5F", "space_group": "I4mm", "property": "effective masses", "method": {"name": "r²SCAN+rVV10 without spin–orbit coupling or phonons, as the bare bands' conductivity masses, averaged over each edge's carriers at 300 K", "program": "The DFT code and BoltzTraP2 26.3.1"}, "notes": ["A carrier's mass is the harmonic mean over directions.", "The distance to the next band is the least at one k-point, among the states within 0.1 eV of the edge.", "Spin–orbit coupling splits a degenerate valence top, and can make the holes' density-of-states mass lighter.", "Coordinates of k are in the reciprocal axes of the conventional cell.", "The remaining notes are on the crystal's structure and ground state.", "The gap of a halide in r²SCAN+rVV10 is typically 25 to 35% too narrow, by our tests."], "caution": "Some of these results are doubtful; see the notes after them.", "values": {"electron_mass_mₑ": 3.2, "electron_masses_by_direction_mₑ": {"in the ab plane": 2.2, "along c": 40}, "electron_density_of_states_mass_mₑ": 4.3, "effective_density_of_conduction_states_at_300_K_per_cm3": 2.2e+20, "conduction_bottom_at": "zone-boundary point k = (0, 0, 1)", "distance_to_the_next_conduction_band_eV": 0.28, "hole_mass_mₑ": 2.0, "hole_masses_by_direction_mₑ": {"in the ab plane": 2.0, "along c": 1.8}, "hole_density_of_states_mass_mₑ": 4.6, "effective_density_of_valence_states_at_300_K_per_cm3": 2.5e+20, "valence_top_at": "Γ", "distance_to_the_next_valence_band_eV": 0.0}, "structure": {"cell": {"a": 6.95, "c": 9.604}, "sites": [["Rb", "4b", 0, 0.5, 0], ["Ti", "2a", 0, 0, 0.2464], ["Cl", "2a", 0, 0, 0.4921], ["Cl", "8c", 0.2399, 0.2399, 0.2495], ["F", "2a", 0, 0, 0.0571]], "relaxed_in": "r²SCAN+rVV10", "starting_structure": "a calculated one from the Alexandria database"}, "ground_state": {"method": "r²SCAN+rVV10", "program": "dft", "energy_above_hull_meV_per_atom": 17, "magnetic_order": "none"}, "notes_on_the_results": {"notes": ["Two bands meet at the valence top, to within 5 meV."], "on_the_method": {"known_error": "We have no test on bands as narrow as its electrons', whose masses depend strongly on the functional, and whose real carriers often hop as small polarons, while in our tests the holes' masses of nine semiconductors were 13% off HSE06's."}}, "run_times": {"this_property": ["r²SCAN+rVV10 single point with band energies (9 atoms, 75 k-points, bands at 30 k-points): 9 s on 4 vCPUs (AMD EPYC).", "r²SCAN+rVV10 single point with band energies, 4 runs (9 atoms, 75 k-points): from 8 s (bands at 161 k-points) to 28 s (bands at 320 k-points) on 16 vCPUs, summing to 62 s.", "BoltzTraP2, band interpolation and Boltzmann transport (9 atoms, 7 bands, 413 irreducible k-points): 8 s on 4 vCPUs (Intel Xeon).", "Together these used 18 vCPU-minutes."]}}